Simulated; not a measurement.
{"step": "CHCO* → CH* + CO*", "face": "Co(0001)", "about": "Part of a network of reactions for the thermal atomic layer deposition of Co on itself. The slab was cut from the crystal at rev-vdW-DF2's lattice (a = 2.478, c = 4.003 Å), and is 6.0 Å thick, with its lowest 50% of atoms held. It's a magnet in rev-vdW-DF2, with up to 1.7 μB on an atom, and the learned potentials that proposed its structures take no spin. In rev-vdW-DF2's tests of this slab with Cl, CO and an adatom, a finer k-mesh than the energies' moved an energy of adsorption by up to 0.02 eV (1.2%), a wider cell (where the site was the same) by 0.01 eV (0.7%), and more held layers by 0.02 eV (0.9%), where the percentages are of those energies' mean size. r²SCAN+rVV10 makes the clean slab a stronger magnet than rev-vdW-DF2 does (1.80 μB an atom against 1.67), and can stand apart on it: counted from CH₄ and H₂, it puts a C atom 0.67 eV higher, against at most 0.13 on the pure metals without spin.", "method": "Plane-wave PAW DFT in our DFT code. rev-vdW-DF2 made the structures and vibrations, from starts that learned potentials proposed, and r²SCAN+rVV10, optB88-vdW and RPBE are single points on those structures. optB88-vdW is close kin to rev-vdW-DF2, so their agreement shows little, and RPBE has no dispersion, so it binds large fragments too weakly. A star marks what is adsorbed. Each fragment is alone in its cell on a clean face, where a film that grows is crowded and rough. Energies are electronic, with no zero-point energy unless they say so. The slab is Co64, with its lowest 32 atoms held, in a cell of 0.85 nm² by 22.5 Å, with a dipole correction. Its k-mesh is 2×2 shifted for structures and 3×3 shifted for energies, which are extrapolated from a Gaussian smearing of 0.2 eV. Each energy had a search for lower electronic states. rev-vdW-DF2's also tested for a magnet, and the other methods have spin only where it found one. Wavenumbers are with the slab held still, so by the reduced mass the stretch of a bond to one of its atoms is too low, by up to about half where that atom is much the lighter. Reactants and products are each at their lowest found, and apart, from runs that aren't among those timed here. Atoms count as bonded within 1.22 times the sum of their covalent radii plus 0.1 Å, and hollows of different stacking aren't told apart.", "search": "The learned potential PET-MAD began 18 scans and 40 guesses with the bonds half made, and refined the lowest, which it also tried at 24 other places. Another learned potential climbed from 32 copies of the lowest tops. DFT tried 2 of the lowest paths, and a lower one may exist. Moves between sites and conformers are taken to be faster than the step. One calculator jumped between all these structures, which is the likely cause of any warning on its trajectory's energy.", "known_errors": ["Against 15 barriers of small molecules on Ru, Rh, Ir and NiAl, derived from measurements (three are those of functionals that match molecular beams, one of them RPBE), the mean absolute error was 0.41 eV (46% of the mean size) in rev-vdW-DF2, 0.50 (55%) in r²SCAN+rVV10, 0.35 (39%) in optB88-vdW and 0.16 (18%) in RPBE. On average rev-vdW-DF2 put the 7 from the gas 0.56 eV (77%) too low, the 5 splittings on the surface 0.29 eV (31%) too low and the 3 recombinations 0.28 eV (22%) too high. In rev-vdW-DF2, 29 differences between them of over 0.2 eV (0.87 on average) were 58% off, and 86% had the right sign. So rev-vdW-DF2 missed our pass mark (0.2 eV and 25%, with differences under 50% off and 85% right in sign). RPBE met it. Trends between faces are barely tested. No measured case had a halogen, a precursor or a large ligand, or was on Mo or a silicide.", "A random 162 steps were searched again on PET-MAD alone, about three times as hard and from another seed. In rev-vdW-DF2 its top was over 0.1 eV lower (about 14% of a typical barrier) in 24, and that much higher in 11. Only 10 of the lower ones were converged saddles that lead to the products, and those were at most 0.5 eV lower.", "As a test of the program alone, VASP made r²SCAN+rVV10 single points on the same structures for 1099 steps of smaller fragments without spin. Its barriers differed from our DFT code's by a mean 0.004 eV (0.6% of their mean size), and by at most 0.03."], "outcome": "The top is a saddle that was converged on DFT's forces, with a negative curvature along its mode. DFT relaxations from its two sides gave the structures before and after it. Those could stop at 0.05 eV/Å, so either may be a shelf and no true minimum.", "top_above_the_reactants_eV": {"rev-vdW-DF2": 0.44, "r²SCAN+rVV10": 0.66, "optB88-vdW": 0.42, "RPBE": 0.37, "range": "0.29 eV, 61% of their mean size (0.24 eV without RPBE)"}, "reaction_energy_eV": {"rev-vdW-DF2": -0.47, "r²SCAN+rVV10": -0.01, "optB88-vdW": -0.53, "RPBE": -0.51, "range": "0.52 eV, 137% of their mean size (0.52 eV without RPBE)", "signs": "too near zero to tell"}, "rates": {"about": "By transition-state theory, at kT/h over the highest in free energy of the top and the two sides, with no tunnelling, diffusion or count of equivalent paths. Where two fragments meet, a constant is per site, and is to be multiplied by both coverages. The adsorbate's atoms vibrate harmonically on a rigid slab, with imaginary modes and those under 50 cm⁻¹ raised to that, which understates the entropy of what is loosely bound.", "°C": [200, 300, 400], "forward": {"rev-vdW-DF2_zero_point_change_to_the_top_eV": -0.05, "rev-vdW-DF2_prefactor_over_the_top_at_300_°C_per_s": "1.3e+13", "log10_rate_constant_per_s": {"rev-vdW-DF2": [8.9, 9.7, 10.2], "r²SCAN+rVV10": [6.5, 7.7, 8.5], "optB88-vdW": [9.1, 9.8, 10.3], "RPBE": [9.6, 10.3, 10.7], "range": [3.1, 2.6, 2.2], "range_without_RPBE": [2.6, 2.1, 1.8]}}, "backward": {"rev-vdW-DF2_zero_point_change_to_the_top_eV": 0.01, "rev-vdW-DF2_prefactor_over_the_top_at_300_°C_per_s": "3.8e+12", "log10_rate_constant_per_s": {"rev-vdW-DF2": [2.8, 4.5, 5.7], "r²SCAN+rVV10": [5.3, 6.6, 7.5], "optB88-vdW": [2.4, 4.2, 5.4], "RPBE": [3.1, 4.7, 5.9], "range": [2.9, 2.4, 2.1], "range_without_RPBE": [2.9, 2.4, 2.1]}}}, "in_rev-vdW-DF2": {"apart": {"CHCO*": "C to 3 Co (×2); O to 1 Co", "CH*": "C to 3 Co", "CO*": "C to 3 Co"}, "along_the_path": {"before": {"eV_against_the_top_on_the_structures_mesh": -0.39, "parting_C1–C3_Å": 1.4, "bonded": "C to 3 Co (×2); O to 1 Co"}, "top": {"eV_against_the_top_on_the_structures_mesh": 0.0, "parting_C1–C3_Å": 1.76, "bonded": "C to 3 Co; C to 2 Co"}, "after": {"eV_against_the_top_on_the_structures_mesh": -1.01, "parting_C1–C3_Å": 2.77, "bonded": "C to 3 Co (×2)"}}, "at_the_top": {"bonds_to_the_slab_Å": {"C1–Co(s)": [1.88, 1.91, 1.97], "C3–Co(s)": [1.85, 2.05]}, "own_bonds_Å": {"C1–H2": 1.1, "C1–C3": 1.76, "C3–O4": 1.2}, "bader_charge_e": -0.8, "bader_charges_e": {"C1": -0.53, "H2": 0.1, "C3": 0.68, "O4": -1.05}, "work_function_eV": {"clean": 5.21, "with_it": 5.36}, "d_band_centre_of_the_bonded_atoms_when_clean_eV": -1.39, "moment_of_the_cell_μB": {"clean": 106.89, "with_it": 104.47}, "largest_move_of_a_slab_atom_Å": 0.12, "wavenumbers_cm-1": "409i 99 159 237 320 351 464 588 673 914 1681 3001", "structure_Å": "C1 0.00 0.00 1.30; H2 -0.10 0.33 2.34; C3 0.56 -1.65 1.54; O4 0.54 -2.16 2.62; Co(s) -1.22 -0.81 0.08; Co(s) 1.36 -0.79 0.11; Co(s) 0.09 1.38 0.02; Co(s) 0.07 -2.96 0.05"}}, "run_times": ["a search for a fragment's poses with the learned potential PET-MAD (68 atoms): 245 s on 16 vCPUs (AMD EPYC).", "a search for a step's saddles with the learned potential PET-MAD (68 atoms): 1,081 s on 16 vCPUs (Intel Xeon).", "rev-vdW-DF2 search for a saddle and its ends in our DFT code, with the learned potential PET-MAD choosing the steps, 2 runs (68 atoms): 1,061 to 1,404 s each on 16 vCPUs (AMD EPYC, Intel Xeon).", "rev-vdW-DF2 relaxation of a slab in our DFT code (64 atoms): 82 s on 16 vCPUs (Intel Xeon).", "rev-vdW-DF2 single point on a slab in our DFT code, with a search for lower electronic states, 3 runs (64 to 68 atoms): 138 to 294 s each on 16 vCPUs (Intel Xeon).", "r²SCAN+rVV10 single point on a slab in our DFT code, with a search for lower electronic states, 2 runs (64 to 68 atoms): 241 to 268 s each on 16 vCPUs (AMD EPYC).", "optB88-vdW single point on a slab in our DFT code, with a search for lower electronic states, 2 runs (64 to 68 atoms): 156 to 277 s each on 16 vCPUs (AMD EPYC, Intel Xeon).", "RPBE single point on a slab in our DFT code, with a search for lower electronic states, 2 runs (64 to 68 atoms): 124 to 467 s each on 16 vCPUs (AMD EPYC, Intel Xeon).", "searches for saddles and their ends with a learned potential, and not DFT (68 atoms): 6 s on one shared H100.", "rev-vdW-DF2 force constants of an adsorbate by finite differences in our DFT code (68 atoms): 1,670 s on 16 vCPUs (Intel Xeon)."]}